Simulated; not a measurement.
{"material": "amorphous SiO₂/largely crystalline HfO₂ with an oxide layer of 75% Ce and 25% Lu", "family": "dipole layers between amorphous silica and largely crystalline hafnia", "design": {"dopant": "Lu", "codopant": "Ce", "share": 75}, "added_cations_1e14_per_cm2": {"Ce": 5.44, "Lu": 1.81}, "method": "Learned potentials made this structure. NEP89 quenched the two films, and PET-MAD relaxed them, and then, with every mass set to 25 u, melted the middle of the stack at 5000 K, held it at 3200 K for 4.5 ps, cooled it to 1400 K in 9 ps and then to 100 K, and relaxed it. r²SCAN at 500 eV (PAW, Γ point, dipole correction) then relaxed it for up to 12 steps, towards 0.12 eV/Å. Atoms tagged 0 stayed where the potentials put them, and those tagged 2 moved as one body. The undoped stacks' and crystalline oxides' values were calculated beforehand in the DFT code, with the same PAW files. A threshold shift is the vacuum step of a blank, which is the same stack with a layer of HfO₂, less this stack's.", "check_against_measurements": "This method missed its check: for six elements, differences between mean shifts were 0.32 V off, where 0.25 was allowed and predicting no change gives 0.44. That supports a large change's direction, and not its size. The other quantities are unchecked. No measured shift was compared for Ce. No measured shift was compared for Lu.", "limits": "There is no silicon channel, gate metal or fixed charge, and the layer was put at the interface by hand. The potentials have no explicit long-range electrostatics. PET-MAD's energies favour large dipoles more than r²SCAN's do, so it probably exaggerates differences between layers. The slab's free faces can set its gap. The melt's height is fixed by an assumed volume for each oxide, which the added thickness mostly repeats.", "note": "This is one small glass. Its step scatters from glass to glass by 0.6 to 1.2 V, depending on the layer, so only the mean of many is a prediction. A state's shares are as the DFT code divides it among the atoms, and another division would give other shares.", "zero_of_the_shifts": "The blank only adds HfO₂ to HfO₂, which should shift nothing, yet its vacuum step lies 0.26 ± 0.05 V from that of the stack with no layer, for an unknown cause. So the zero of these shifts is unsure by about that much, and those from the blank were mostly more negative than the measured ones.", "threshold_shift_of_all_cells_V": {"mean": -0.427, "standard_error": 0.062, "cells": 127, "mean_from_the_stack_with_no_layer": -0.159}, "r2SCAN": {"vacuum_step_hafnia_less_silica_eV": -0.276, "slab_gap_eV": 0.726, "highest_filled_state_shares": {"O": 0.95, "Si": 0.0, "Hf": 0.05, "Ce": 0.0, "Lu": 0.0}, "lowest_empty_state_shares": {"O": 0.03, "Si": 0.0, "Hf": 0.0, "Ce": 0.97, "Lu": 0.0}, "threshold_shift_V": -0.99, "largest_force_left_eV_per_angstrom": 0.115, "dopants": {"Ce": {"effective_coordination_number": 5.26, "oxygen_bond_angstrom": 2.267, "share_of_its_oxygens_on_Si": 0.43, "share_of_its_oxygens_on_Hf": 0.7}, "Lu": {"effective_coordination_number": 5.32, "oxygen_bond_angstrom": 2.197, "share_of_its_oxygens_on_Si": 0.45, "share_of_its_oxygens_on_Hf": 0.82}}, "Si_O_Si_bridges": 38, "oxygens_on_one_Si": 20, "O_O_bonds": 0}, "structure_from_the_learned_potentials": {"cell_angstrom": [10.5, 10.5, 29.0], "elements": "O O Si O O O O O O Si Si O Si Si Si O O O Si O O O Si O O O Si Si O O Si O O O Si O Si O O Si O O O O O Si O Si O Si Si O O Si Si Si O O O O O Si O O O O Si Si O O O O Hf O O Hf Hf O O Hf O O O Hf O O O O O O O O O Hf O O O Hf Hf O O Hf O Hf O O Hf O Hf O Hf O O O Hf O Hf Hf O O O O O Hf Hf O Hf Hf Hf Hf O O O O O O Hf O O O O Hf O O O O O O O Ce O Ce Ce Ce O O Lu O O Ce O Lu O Ce O O O", "tags": "01111011100000101111101111100001011011100010001001100011011011101101010121122121111122211211222211222111122221212111122222112112111111221122222211111111111111111111111", "positions_angstrom": [[4.499, 5.243, 7.892], [2.081, 2.316, 9.332], [6.169, 2.466, 10.518], [4.678, 8.271, 11.999], [5.915, 1.959, 12.02], [5.368, 9.921, 7.722], [7.151, 6.876, 12.878], [8.746, 0.358, 10.208], [8.51, 5.756, 10.996], [0.792, 3.009, 8.542], [7.914, 2.068, 6.268], [8.447, 5.785, 8.401], [2.76, 0.124, 5.528], [0.438, 2.083, 5.758], [7.853, 6.507, 9.726], [2.792, 8.955, 5.114], [9.159, 5.141, 13.484], [8.161, 8.133, 9.838], [0.693, 9.914, 12.141], [6.252, 6.228, 9.68], [1.174, 0.27, 10.835], [0.823, 3.657, 5.373], [7.485, 8.368, 13.419], [5.885, 1.052, 9.716], [3.32, 1.282, 13.846], [7.702, 2.809, 10.225], [2.481, 0.95, 10.141], [3.788, 9.513, 7.915], [1.086, 4.467, 7.824], [6.609, 2.054, 5.263], [2.963, 7.455, 5.945], [3.384, 7.786, 14.57], [4.731, 3.863, 5.638], [2.241, 1.973, 16.163], [4.992, 5.193, 9.448], [4.02, 1.155, 5.109], [2.038, 7.714, 13.665], [8.786, 8.484, 14.305], [10.487, 3.567, 15.358], [8.201, 5.135, 6.944], [9.337, 1.757, 5.515], [6.716, 5.608, 6.375], [6.144, 8.794, 14.224], [8.079, 3.522, 6.972], [2.84, 0.066, 7.147], [6.01, 0.874, 8.137], [5.326, 3.656, 9.845], [5.057, 2.26, 5.796], [9.622, 5.495, 6.174], [9.056, 1.979, 10.526], [3.583, 1.455, 15.478], [3.342, 8.028, 7.422], [1.396, 0.926, 5.068], [5.08, 5.308, 6.363], [2.952, 2.536, 12.8], [7.94, 5.462, 12.501], [7.493, 1.018, 7.459], [4.051, 3.709, 13.046], [9.111, 5.854, 16.224], [1.676, 6.366, 5.962], [3.919, 5.714, 10.528], [9.324, 0.552, 17.2], [10.045, 2.802, 9.516], [4.261, 6.503, 5.564], [3.346, 10.193, 9.448], [2.208, 6.33, 12.801], [0.707, 5.04, 6.311], [8.6, 9.361, 10.844], [0.707, 1.94, 7.34], [9.999, 8.965, 11.555], [5.08, 1.998, 7.408], [9.486, 2.156, 12.038], [9.099, 4.659, 22.394], [5.331, 4.491, 20.227], [6.069, 0.829, 14.217], [3.847, 2.072, 23.499], [7.347, 2.073, 23.501], [7.528, 8.079, 16.797], [5.596, 6.021, 23.874], [10.027, 2.016, 13.964], [2.346, 4.541, 20.359], [5.86, 2.166, 19.512], [6.519, 4.501, 15.273], [9.485, 7.765, 16.054], [0.343, 8.795, 22.118], [9.1, 3.217, 23.923], [3.847, 8.795, 22.114], [4.155, 0.055, 15.99], [7.484, 9.386, 12.085], [3.851, 6.073, 21.915], [8.956, 10.004, 20.254], [0.321, 3.754, 18.299], [7.342, 8.794, 22.116], [9.092, 9.907, 22.401], [7.345, 6.075, 21.915], [9.093, 0.773, 23.873], [3.637, 3.376, 18.154], [0.077, 2.504, 19.86], [5.595, 9.911, 22.404], [7.352, 3.544, 22.107], [2.096, 3.214, 23.917], [3.759, 5.836, 19.599], [5.123, 7.372, 19.833], [8.456, 4.071, 15.836], [4.863, 6.0, 17.59], [0.348, 6.075, 21.914], [5.6, 4.661, 22.392], [5.596, 0.776, 23.88], [0.344, 7.318, 23.504], [0.547, 7.338, 17.452], [3.846, 7.319, 23.504], [9.886, 7.593, 19.745], [9.091, 8.463, 23.928], [5.547, 10.042, 20.27], [7.38, 3.868, 19.618], [2.228, 9.912, 20.319], [6.376, 7.169, 18.222], [0.346, 2.072, 23.497], [2.095, 6.019, 23.87], [3.85, 3.543, 22.105], [2.096, 0.772, 23.87], [0.343, 0.824, 21.914], [2.571, 9.064, 17.869], [7.284, 0.566, 19.782], [7.342, 7.319, 23.505], [9.369, 1.24, 15.78], [1.827, 3.754, 16.967], [2.095, 9.906, 22.398], [3.876, 8.989, 19.509], [6.087, 2.966, 13.853], [8.523, 2.175, 19.916], [10.351, 1.073, 18.373], [9.321, 4.425, 20.307], [2.221, 5.116, 15.575], [3.853, 0.824, 21.916], [2.095, 8.462, 23.926], [3.839, 2.691, 20.038], [6.605, 4.528, 12.493], [7.343, 0.825, 21.917], [0.348, 3.544, 22.103], [5.592, 8.466, 23.932], [2.099, 4.658, 22.392], [9.096, 6.021, 23.872], [5.598, 3.219, 23.918], [2.481, 7.364, 19.795], [1.91, 8.967, 12.653], [2.018, 1.996, 19.941], [0.28, 0.261, 13.429], [8.073, 2.75, 14.241], [0.387, 5.92, 19.395], [2.311, 5.538, 18.054], [6.194, 9.948, 16.173], [2.566, 7.258, 16.654], [0.508, 9.284, 19.15], [0.81, 7.422, 14.725], [7.478, 5.737, 18.89], [0.803, 5.06, 13.96], [7.742, 0.462, 17.73], [1.431, 3.047, 13.102], [5.06, 10.235, 12.706], [7.505, 3.492, 17.567], [5.444, 3.965, 17.051], [9.857, 9.519, 17.086], [4.522, 6.229, 12.474], [3.286, 1.6, 11.436], [5.229, 8.949, 17.806], [4.76, 2.611, 15.569]]}, "structure_after_r2SCAN": {"cell_angstrom": [10.5, 10.5, 29.0], "elements": "O O Si O O O O O O Si Si O Si Si Si O O O Si O O O Si O O O Si Si O O Si O O O Si O Si O O Si O O O O O Si O Si O Si Si O O Si Si Si O O O O O Si O O O O Si Si O O O O Hf O O Hf Hf O O Hf O O O Hf O O O O O O O O O Hf O O O Hf Hf O O Hf O Hf O O Hf O Hf O Hf O O O Hf O Hf Hf O O O O O Hf Hf O Hf Hf Hf Hf O O O O O O Hf O O O O Hf O O O O O O O Ce O Ce Ce Ce O O Lu O O Ce O Lu O Ce O O O", "tags": "01111011100000101111101111100001011011100010001001100011011011101101010121122121111122211211222211222111122221212111122222112112111111221122222211111111111111111111111", "positions_angstrom": [[4.499, 5.243, 7.892], [2.099, 2.33, 9.316], [6.193, 2.476, 10.5], [4.788, 8.282, 11.957], [5.951, 1.973, 12.002], [5.368, 9.921, 7.722], [7.226, 6.885, 12.868], [8.764, 0.352, 10.148], [8.563, 5.791, 10.969], [0.792, 3.009, 8.542], [7.914, 2.068, 6.268], [8.447, 5.785, 8.401], [2.76, 0.124, 5.528], [0.438, 2.083, 5.758], [7.872, 6.526, 9.712], [2.792, 8.955, 5.114], [9.244, 5.148, 13.434], [8.178, 8.147, 9.801], [0.742, 9.912, 12.105], [6.268, 6.238, 9.688], [1.209, 0.297, 10.819], [0.823, 3.657, 5.373], [7.555, 8.382, 13.38], [5.888, 1.062, 9.713], [3.45, 1.329, 13.791], [7.728, 2.802, 10.213], [2.512, 0.967, 10.119], [3.788, 9.513, 7.915], [1.086, 4.467, 7.824], [6.609, 2.054, 5.263], [2.963, 7.455, 5.945], [3.484, 7.768, 14.445], [4.731, 3.863, 5.638], [2.369, 1.968, 16.112], [5.011, 5.204, 9.44], [4.02, 1.155, 5.109], [2.111, 7.706, 13.585], [8.858, 8.519, 14.26], [10.592, 3.558, 15.29], [8.201, 5.135, 6.944], [9.337, 1.757, 5.515], [6.716, 5.608, 6.375], [6.213, 8.805, 14.185], [8.079, 3.522, 6.972], [2.84, 0.066, 7.147], [6.01, 0.874, 8.137], [5.354, 3.672, 9.836], [5.057, 2.26, 5.796], [9.622, 5.495, 6.174], [9.076, 1.96, 10.502], [3.713, 1.468, 15.428], [3.342, 8.028, 7.422], [1.396, 0.926, 5.068], [5.08, 5.308, 6.363], [3.046, 2.567, 12.74], [8.014, 5.479, 12.471], [7.493, 1.018, 7.459], [4.13, 3.755, 12.988], [9.253, 5.838, 16.175], [1.676, 6.366, 5.962], [3.949, 5.723, 10.531], [9.442, 0.551, 17.147], [10.054, 2.804, 9.509], [4.261, 6.503, 5.564], [3.36, 10.194, 9.437], [2.28, 6.322, 12.72], [0.707, 5.04, 6.311], [8.642, 9.366, 10.801], [0.707, 1.94, 7.34], [10.043, 8.975, 11.508], [5.08, 1.998, 7.408], [9.531, 2.096, 12.007], [9.202, 4.661, 22.308], [5.426, 4.499, 20.133], [6.203, 0.831, 14.144], [3.95, 2.074, 23.414], [7.45, 2.075, 23.416], [7.646, 8.077, 16.733], [5.699, 6.023, 23.789], [10.117, 2.004, 13.919], [2.451, 4.534, 20.276], [5.967, 2.165, 19.462], [6.635, 4.533, 15.221], [9.596, 7.756, 15.99], [0.446, 8.797, 22.032], [9.203, 3.219, 23.838], [3.95, 8.797, 22.029], [4.299, 0.049, 15.876], [7.536, 9.396, 12.05], [3.954, 6.075, 21.83], [9.074, 10.008, 20.163], [0.416, 3.75, 18.226], [7.444, 8.796, 22.031], [9.194, 9.909, 22.315], [7.448, 6.077, 21.83], [9.195, 0.775, 23.788], [3.762, 3.393, 18.069], [0.18, 2.504, 19.806], [5.698, 9.913, 22.318], [7.454, 3.546, 22.022], [2.199, 3.216, 23.832], [3.853, 5.841, 19.542], [5.229, 7.378, 19.771], [8.57, 4.058, 15.803], [4.935, 6.082, 17.493], [0.45, 6.077, 21.829], [5.702, 4.663, 22.307], [5.698, 0.778, 23.795], [0.447, 7.32, 23.418], [0.655, 7.354, 17.381], [3.948, 7.321, 23.418], [9.96, 7.596, 19.65], [9.194, 8.465, 23.843], [5.65, 10.044, 20.196], [7.476, 3.85, 19.561], [2.336, 9.92, 20.23], [6.475, 7.196, 18.172], [0.448, 2.074, 23.412], [2.198, 6.021, 23.785], [3.952, 3.545, 22.02], [2.198, 0.774, 23.785], [0.446, 0.826, 21.829], [2.738, 9.055, 17.78], [7.393, 0.564, 19.726], [7.444, 7.321, 23.419], [9.441, 1.275, 15.743], [1.95, 3.751, 16.927], [2.198, 9.908, 22.313], [3.985, 8.998, 19.457], [6.209, 2.981, 13.821], [8.634, 2.171, 19.834], [10.468, 1.059, 18.317], [9.41, 4.441, 20.214], [2.338, 5.1, 15.506], [3.956, 0.826, 21.831], [2.198, 8.464, 23.841], [3.939, 2.689, 19.968], [6.684, 4.54, 12.454], [7.445, 0.827, 21.832], [0.45, 3.546, 22.018], [5.695, 8.468, 23.847], [2.202, 4.66, 22.307], [9.198, 6.023, 23.787], [5.701, 3.221, 23.833], [2.583, 7.375, 19.695], [1.971, 8.951, 12.568], [2.126, 2.003, 19.831], [0.368, 0.239, 13.419], [8.167, 2.761, 14.189], [0.456, 5.915, 19.312], [2.404, 5.526, 17.981], [6.354, 9.956, 16.138], [2.672, 7.243, 16.598], [0.621, 9.298, 19.072], [0.893, 7.408, 14.647], [7.516, 5.684, 18.727], [0.882, 5.059, 13.913], [7.869, 0.435, 17.681], [1.521, 3.056, 13.032], [5.133, 10.255, 12.696], [7.596, 3.442, 17.498], [5.561, 4.03, 17.004], [9.979, 9.528, 16.976], [4.576, 6.234, 12.465], [3.354, 1.61, 11.392], [5.399, 9.017, 17.764], [4.892, 2.617, 15.531]]}, "run_times": ["melt and quench of 2 cells with the learned potential PET-MAD, 64 runs (167 atoms): 2,022 to 11,481 s each on 4 vCPUs (AMD EPYC, Intel Xeon).", "r²SCAN relaxation, 128 runs (167 atoms): 419 to 11,751 s each on 16 vCPUs (AMD EPYC, Intel Xeon).", "HSE06 single point, 4 runs (167 atoms): 603 to 1,278 s each on 16 vCPUs (AMD EPYC, Intel Xeon)."]}